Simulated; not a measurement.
{"formula": "NaCeRhH6", "space_group": "F-43m", "property": "electric field gradients and quadrupole couplings", "method": {"name": "r²SCAN", "program": "dft", "known_error": "In our tests on 74 crystals, none a known magnet or with a U, 83 quadrupole couplings lay typically 10% from the measured ones, but small ones can be far off, and in four salts with nearly degenerate d orbitals Fe's Mössbauer splittings were mostly 1.6 to 3 times too large."}, "notes": ["The gradients are for atoms at rest. Vzz is the tensor's principal value of largest size. A coupling is the size of eQVzz/h, for the isotope's tabulated quadrupole moment Q (Stone, IAEA, INDC(NDS)-0833, 2021).", "Spin–orbit coupling is left out, which can move the gradients at and beside Ce. In our tests it moved some heavy elements' by next to nothing, and Bi's in Bi₂Se₃ by over half.", "The gradients are those of the magnetic state, whose order, uneven filling of the orbitals or slight distortion can give a site a gradient or an asymmetry that the structure's symmetry forbids. Where it makes a site's atoms differ, the largest is given. An NQR line leaves out the hyperfine field of that order, which would split it.", "Our tests had no ²H.", "The remaining notes are on the crystal's structure and ground state.", "r²SCAN leaves the 4f electron of trivalent Ce at the Fermi level, which can make an insulator a metal. A partly filled 4f shell has several states in r²SCAN, and a calculation can end in one that is up to 0.1 eV per atom above the lowest.", "r²SCAN can give a metal moments that are too large, or that the real one lacks, and can choose the wrong order."], "caution": "Some of these results are doubtful; see the notes after them.", "values": {"sites": {"Na": {"Vzz_1e21_V_per_m2": 0.0}, "Ce": {"Vzz_1e21_V_per_m2": null}, "Rh": {"Vzz_1e21_V_per_m2": null}, "H": {"Vzz_1e21_V_per_m2": 0.65, "asymmetry": 0.46, "Vzz_axis": "along ⟨100⟩ (towards a neighbouring Rh)", "isotope": "2H", "quadrupole_coupling_size_MHz": 0.045, "highest_NQR_line_MHz": 0.039}}}, "structure": {"cell": {"a": 7.265}, "sites": [["Na", "4a", 0, 0, 0], ["Ce", "4b", 0.5, 0.5, 0.5], ["Rh", "4c", 0.25, 0.25, 0.25], ["H", "24g", 0.0165, 0.25, 0.25]], "relaxed_in": "r²SCAN", "starting_structure": "a calculated one, made by putting other elements into a structure from the Materials Project or the Crystallography Open Database and relaxing it with the learned potential PET-OMat"}, "ground_state": {"method": "r²SCAN", "program": "dft", "energy_above_hull_meV_per_atom": 0, "magnetic_order": "antiferromagnetic", "kind_of_order_is_decided_in_this_method": false}, "notes_on_the_results": {"notes": ["In 10²¹ V/m², Vzz comes out as −0.27 (asymmetry 0.00) at Ce. That isn't given as a value, since the f shell may be partly filled, and this calculation can't be relied on for which of its orbitals are filled.", "In 10²¹ V/m², Vzz comes out as −0.08 (asymmetry 0.00) at Rh. That isn't given as a value, since it changes much with the k-points.", "The remaining notes are on the crystal's structure and ground state.", "The magnetic order is undecided, since the lowest states are too close to rank with confidence."]}, "run_times": {"this_property": ["r²SCAN single point with electric field gradients, 2 runs (18 atoms, spin-polarised): 28 s (490 k-points) and 40 s (972 k-points) on 16 vCPUs (Intel Xeon)."]}}